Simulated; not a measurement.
{"formula": "ScCl", "space_group": "R-3m", "property": "optical response and colour of a metal", "method": {"name": "r²SCAN+rVV10", "program": "dft", "known_error": "In our tests on 21 metals, its reflectance near 633 nm missed the measured one by 4 percentage points in the median, but by 19 to 28 in copper, TiN and AuAl₂, and in an earlier test by 38 in VN."}, "notes": ["The spectrum is that of independent particles, without local fields or spin–orbit coupling. The free electrons' damping isn't calculated, but taken as 0.1 eV. The transitions between bands are smeared by 0.1 eV, and their lifetimes, which would smooth peaks and dips, are left out.", "A reflectance is a flat surface's at normal incidence, and the colour is that of its mirror reflection in daylight. They and ε are means over polarisations. The film is free-standing and has that mean ε, and the sunlight is AM1.5G. The sphere is far smaller than the wavelength, and a value for a range is a mean over photon energy. The dip is the lowest clear local minimum from 390 to 750 nm, and its place is only rough.", "These are the figures of the magnetic order that is given, and can change much with that order. The plasma energy and colour can be far off if the moments are false. Local fields would change ε most for light polarised perpendicular to its layers.", "The lowest plasmon is taken as the first energy at which ε₁ rises through zero with an ε₂ under 2, or under 5 if that zero is sharp. The strongest peak of energy loss can lie far higher.", "The remaining notes are on the crystal's structure and ground state.", "Without a U, r²SCAN+rVV10 can turn an insulating oxide or halide with moments into a metal.", "r²SCAN+rVV10 can give a metal moments that are too large, or that the real one lacks, and can choose the wrong order."], "caution": "The crystal's structure or ground state is in some doubt; see the notes after the results.", "values": {"unscreened_plasma_energy_of_free_electrons_eV": 1.3, "least_unscreened_plasma_energy_over_polarisations_eV": 0.64, "polarisation_of_plasmon_and_onset": "across c", "lowest_plasmon_eV": 0.53, "interband_onset_eV": null, "width_of_clear_window_above_plasmon_eV": 0.32, "reflectance_percent": {"450 nm": 25, "550 nm": 34, "633 nm": 31, "650 nm": 31}, "permittivity_at_633_nm": {"ε1": 6.6, "ε2": 7.9}, "dip_in_reflectance": {"wavelength_nm": 450, "reflectance_percent": 25}, "interband_ε2": {"0.5 eV": 0.05, "0.75 eV": 0.13, "1 eV": 5.8, "1.25 eV": 7.7, "1.5 eV": 6.2, "2 eV": 8.2, "3 eV": 5.1, "5 eV": 2.2}, "colour_CIELAB": {"L*": 65, "a*": -6, "b*": 8, "C*": 10}, "sunlight_absorbed_by_an_opaque_piece_percent": 70, "daylight_through_a_10_nm_film_percent": 47, "width_of_hyperbolic_range_eV": 0.19, "absorption_of_a_small_sphere_in_water_um2_per_um3": {"400 to 700 nm": 22, "700 to 1350 nm": 5.9}, "mean_interband_ε2_from_800_to_2500_nm": 4.4}, "structure": {"cell": {"a": 3.459, "c": 26.536}, "sites": [["Sc", "6c", 0, 0, 0.214], ["Cl", "6c", 0, 0, 0.3913]], "relaxed_in": "r²SCAN+rVV10", "starting_structure": "a calculated one from the Materials Project"}, "ground_state": {"method": "r²SCAN+rVV10", "program": "dft", "energy_above_hull_meV_per_atom": 0, "magnetic_order": "ferromagnetic", "kind_of_order_is_decided_in_this_method": false}, "notes_on_the_results": {"notes": ["The free electrons' plasma energy is 1.30 eV (1.5 across c and 0.6 along c). The plasmon is given for light polarised across c, where the crystal conducts best. With the transitions between bands, the lowest plasmon lies at 0.53 eV, where that polarisation's ε₁ rises through zero and ε₂, with the free electrons' part, is 1.5. By axis, the lowest plasmons are: 0.53 eV across c and none under 8 eV (a zero at 0.20 eV is too damped) along c.", "Up to 8 eV, the mean ε₂ of the transitions between bands has local peaks of 9.7 at 1.2 eV, 8.3 at 2.1 eV, 4.1 at 5.7 eV and 4.9 at 7.7 eV. For light polarised across c, the ε₂ of the transitions between bands is already over 1 at 0.3 eV, the lowest energy that is looked at, so no onset is given. But it falls under 1 higher up. Counting only energies below 5 eV, it stays there longest from 0.43 eV, and that stretch ends at 0.85 eV. It stays under 1 from the plasmon up to 0.85 eV, which is a clear window of 0.32 eV.", "At 633 nm, by axis, ε is 6.1 + 5.9i across c and 7.6 + 12i along c. Depending on the polarisation, it reflects 27% across c and 39% along c, a contrast of 12 points.", "Between 0.5 and 5 eV, a small sphere of it in water absorbs with its most prominent peak at 3.07 eV, where its cross-section for each volume is 39 μm² per μm³ and ε is −0.05 + 4.8i for the polarisation that absorbs most. The sphere's plasmon needs ε₁ near −3.5 and a small ε₂.", "From 0.3 eV, the lowest energy that is looked at, to 0.49 eV the crystal is hyperbolic: ε₁ is negative for one polarisation and positive for another, and in both larger in size than ε₂. The loss matters least at 0.40 eV, where ε is −10 + 5.1i across c and 6.4 + 0.65i along c. Its upper end is set by the negative ε₁, and just beyond it ε is −1.6 + 1.9i across c.", "The remaining notes are on the crystal's structure and ground state.", "The magnetic order is undecided, since the lowest states are too close to rank with confidence."]}, "run_times": {"this_property": ["r²SCAN+rVV10 single point with independent-particle optics (4 atoms, 3,136 k-points, 37 empty bands, spin-polarised): 74 s on 16 vCPUs (AMD EPYC)."]}}